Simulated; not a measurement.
{"formula": "V2Pd5Au", "space_group": "Pbam", "property": "magnetic ground state among collinear orders", "method": {"name": "r²SCAN", "program": "dft", "known_error": "On metals of V to Ni other than oxides and halides in our tests, it told rightly whether a magnet has a net moment or is an antiferromagnet in 82 of 96, made strong magnets' net moments 14% too large on average, and gave moments to 13 of 22 that have no magnetic order. Its competing phases and elements may have used any of our builds. Put on one zero, their energies agreed within 0.13 meV per atom in nine of ten, but about one magnetic run in fifty ended in another state."}, "notes": ["The moments are spins alone, and a site's is that within a sphere whose radius is about 0.4 of its atom's shortest bond.", "The values with spin–orbit coupling rest on a further run, with no atom moved and the spins started along c. All the others leave it out.", "Plain r²SCAN's moments in the antiferromagnetic metals that we tested were about right where the measured ones are large, but 1 to 2 μB too high where those are about 2 μB or less. Plain r²SCAN also gives moments, small or large, to many metals that have no magnetic order."], "caution": "Some of these results are doubtful; see the notes after them.", "structure": {"cell": {"a": 5.516, "b": 11.043, "c": 3.949}, "sites": [["V", "4g", 0.231, 0.1287, 0], ["Pd", "2b", 0, 0, 0.5], ["Pd", "4g", 0.2408, 0.3739, 0], ["Pd", "4h", 0.0089, 0.7513, 0.5], ["Au", "2d", 0, 0.5, 0.5]], "relaxed_in": "r²SCAN", "starting_structure": "a calculated one from the Alexandria database"}, "values": {"magnetic_order": "antiferromagnetic", "kind_of_order_is_decided_in_this_method": true, "net_moment_μB_per_formula_unit": 0.0, "site_moments_μB": {"V": [2.05, -2.05]}, "with_spin_orbit": {"sizes_of_spin_moments_μB": {"V": 2.06}}, "without_it_on_the_same_k_points": {"sizes_of_spin_moments_μB": {"V": 2.07}}, "list_of_orders": [{"order": "the ground state's order (spins opposed in all of the V–V pairs at 3.84 Å, all at 3.88 Å and all at 3.93 Å)", "energy_meV_per_magnetic_atom": -5.7}, {"order": "parallel spins", "energy_meV_per_magnetic_atom": 0}, {"order": "spins opposed in 1/4 of the V–V pairs at 3.84 Å, 1/4 at 3.88 Å and none at 3.93 Å", "energy_meV_per_magnetic_atom": 10.5}, {"order": "spins opposed in none of the V–V pairs at 3.84 Å, all at 3.88 Å and none at 3.93 Å", "energy_meV_per_magnetic_atom": 15.7}]}, "ground_state": {"method": "r²SCAN", "program": "dft", "energy_above_hull_meV_per_atom": 2}, "notes_on_the_results": {"notes": ["By their coarse meshes of k-points, the list's energies can be several meV off.", "Spins are opposed in all of the V–V pairs at 3.82 Å and in all at 3.84 Å.", "This is the lowest state found from 16 collinear starts. The list's distances and energies, per V, are from rougher runs with fewer k-points, on the structure relaxed from parallel spins. With the two compared states relaxed and with the full k-points, this state lies 18.9 meV per V below parallel spins. The list leaves out further states, from +18.5 up."]}}